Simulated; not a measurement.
{"formula": "MgP4", "space_group": "P2_1/c", "property": "refractive index and optical absorption", "method": {"name": "r²SCAN by independent particles, moved to HSE06's gap, without excitons, local fields, phonons or spin–orbit coupling", "program": "dft", "known_error": "In our tests on 54 crystals with direct gaps over 1.2 eV, it missed the refractive index measured below the gap by 3% on average, while Abbe numbers were about a quarter too high, and absorption near the edge was often only half the measured."}, "notes": ["The onsets share the error of HSE06's gap. In our tests on 150 semiconductors to which it gave 1 to 4 eV, HSE06 missed the measured gap by 0.3 eV on average, and was up to about 1 eV too narrow in ionic ones."], "caution": "Some of these results are doubtful; see the notes after them.", "values": {"refractive_index_at_long_wavelengths": 3.0, "electronic_permittivity": 9.01, "refractive_index_at_589_nm": 3.37, "refractive_index_at_589_nm_by_polarisation": {"at 40° from a": 3.17, "at 31° from c": 3.39, "along b": 3.55}, "birefringence_at_long_wavelengths": 0.216, "birefringence_at_589_nm": 0.375, "abbe_number": null, "onset_of_direct_absorption_at_1_per_μm_eV": 1.87, "onset_above_band_gap_eV": 0.67, "onset_of_direct_absorption_at_10_per_μm_eV": 2.83, "direct_absorption_at_589_nm_per_μm": 2.2, "efficiency_of_an_ideal_solar_cell_0.5_μm_thick_by_direct_absorption_percent": 19.2}, "structure": {"cell": {"a": 5.175, "b": 5.104, "c": 7.56, "beta": 98.77}, "sites": [["Mg", "2a", 0, 0, 0], ["P", "4e", 0.2535, 0.2061, 0.7536], ["P", "4e", 0.3975, 0.6086, 0.0994]], "relaxed_in": "r²SCAN", "starting_structure": "a measured one from the Crystallography Open Database"}, "ground_state": {"method": "r²SCAN", "program": "dft", "energy_above_hull_meV_per_atom": 0, "magnetic_order": "none"}, "notes_on_the_results": {"notes": ["Every transition is moved up by 0.42 eV, which makes the least direct gap 1.33 eV, as in HSE06. The band gap in HSE06 is 1.20 eV, and without phonons nothing is absorbed between the two.", "The transition across r²SCAN's least direct gap, at Γ, is forbidden or nearly so: its Kane energy 2|p|²/m is under 0.01 eV. The first transition at that point whose mean Kane energy is 1 eV or more lies 0.56 eV higher.", "Direct absorption that is under 1 per μm, but can still matter in a thick piece, begins at the least direct gap of 1.33 eV.", "Some polarisation reaches 1 per μm at 1.55 eV, and at 2.17 eV all of them do, a spread of 0.63 eV.", "Up to 8 eV, the mean ε₂, smoothed, has peaks of 15 at 4.4 eV and 15 at 5.6 eV.", "Light of 589 nm lies above the direct gap, so the index there is the real part of a complex one, which we haven't tested and which can change fast with the wavelength. The mean index rises by 0.2130 from 656 to 486 nm, for an Abbe number of 11.1, which doesn't count, since the crystal absorbs at or near those wavelengths.", "Sunlight (AM1.5G) offers 40.0 mA/cm² above the band gap of 1.20 eV, of which a film 500 nm thick on a mirror, with no reflection at its front, absorbs 23.4. With only the radiative loss of a perfect absorber with that gap, a film's efficiency would be 19.2%.", "The remaining notes are on the crystal's structure and ground state.", "At its size, the gap in r²SCAN is typically 20 to 40% too narrow, by our tests, and can be under half the real one."]}, "run_times": {"this_property": ["HSE06 single point with band energies (10 atoms, 90 k-points, bands at 1 k-point): 52 s on 16 vCPUs (AMD EPYC).", "r²SCAN single point with independent-particle optics, 2 runs (10 atoms, 168 k-points): 11 s (1 k-point for the optics, 15 empty bands) and 3.3 min (39 empty bands) on 4 vCPUs.", "Together these used 28 vCPU-minutes."]}}